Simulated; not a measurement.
{"formula": "Bi2AlCrO6", "space_group": "R3", "property": "electric field gradients and quadrupole couplings", "method": {"name": "r²SCAN+U (U = 1 eV on Cr)", "program": "dft", "known_error": "In our tests on 74 crystals, none a known magnet or with a U, 83 quadrupole couplings lay typically 10% from the measured ones, but small ones can be far off, and in four salts with nearly degenerate d orbitals Fe's Mössbauer splittings were mostly 1.6 to 3 times too large."}, "notes": ["The gradients are for atoms at rest. Vzz is the tensor's principal value of largest size. A coupling is the size of eQVzz/h, for the isotope's tabulated quadrupole moment Q (Stone, IAEA, INDC(NDS)-0833, 2021, and for Bi arXiv:2503.19488). A site's number counts its element's sites in the structure's order. The gradients are calculated with harder PAW data than usual, which can change the gradients at elements other than Bi by about a tenth.", "Spin–orbit coupling is left out, which can move the gradients at and beside Bi. In our tests it moved some heavy elements' by next to nothing, and Bi's in Bi₂Se₃ by over half.", "The gradients are those of the magnetic state, whose order, uneven filling of the orbitals or slight distortion can give a site a gradient or an asymmetry that the structure's symmetry forbids. Where it makes a site's atoms differ, the largest is given. An NQR line leaves out the hyperfine field of that order, which would split it.", "The remaining notes are on the crystal's structure and ground state.", "In our tests on oxides, the gap in r²SCAN with a U missed measured ones by 0.5 eV on average, and was about as often too wide as too narrow.", "With spin–orbit coupling a gap in r²SCAN+U is usually too narrow, so it needn't be nearer the real one than the gap without.", "r²SCAN+U can choose the wrong magnetic order, or give one to a crystal that really has none."], "values": {"sites": {"Bi1": {"Vzz_1e21_V_per_m2": -30.4, "asymmetry": 0.0, "Vzz_axis": "along c", "isotope": "209Bi", "quadrupole_coupling_size_MHz": 311, "highest_NQR_line_MHz": 51.8}, "Bi2": {"Vzz_1e21_V_per_m2": -21.5, "asymmetry": 0.0, "Vzz_axis": "along c", "isotope": "209Bi", "quadrupole_coupling_size_MHz": 219, "highest_NQR_line_MHz": 36.5}, "Al": {"Vzz_1e21_V_per_m2": 0.43, "asymmetry": 0.0, "isotope": "27Al", "quadrupole_coupling_size_MHz": 1.51, "highest_NQR_line_MHz": 0.453}, "Cr": {"Vzz_1e21_V_per_m2": 0.44, "asymmetry": 0.0, "isotope": "53Cr", "quadrupole_coupling_size_MHz": 1.6, "highest_NQR_line_MHz": 0.801}, "O1": {"Vzz_1e21_V_per_m2": -3.03, "asymmetry": 0.4, "isotope": "17O", "quadrupole_coupling_size_MHz": 1.88, "highest_NQR_line_MHz": 0.547}, "O2": {"Vzz_1e21_V_per_m2": -3.07, "asymmetry": 0.26, "isotope": "17O", "quadrupole_coupling_size_MHz": 1.9, "highest_NQR_line_MHz": 0.562}}}, "structure": {"cell": {"a": 5.449, "c": 13.479}, "sites": [["Bi", "3a", 0, 0, 0], ["Bi", "3a", 0, 0, 0.4988], ["Al", "3a", 0, 0, 0.2235], ["Cr", "3a", 0, 0, 0.7219], ["O", "9b", 0.1171, 0.3399, 0.2932], ["O", "9b", 0.1217, 0.7676, 0.796]], "relaxed_in": "r²SCAN+U (U = 1 eV on Cr)", "starting_structure": "a calculated one from the Alexandria database"}, "ground_state": {"method": "r²SCAN+U", "program": "dft", "energy_above_hull_meV_per_atom": 39, "magnetic_order": "antiferromagnetic"}, "notes_on_the_results": {"notes": ["By Löwdin's projections, Bi1's p orbital along the axis of Vzz holds 0.58 electrons, and the two across it 0.51 each on average; Bi2's p orbital along the axis of Vzz holds 0.57 electrons, and the two across it 0.51 each on average. These counts move charge from anions to cations, so they compare only between sites with like neighbours, and to about 0.03 electron. In our tests an imbalance of under 0.2 electron followed the gradient poorly."]}, "run_times": {"this_property": ["r²SCAN+U single point with electric field gradients (20 atoms, 196 k-points, spin-polarised, 800 eV cutoff): 82 s on 16 vCPUs (AMD EPYC).", "r²SCAN+U single point (20 atoms, 196 k-points, spin-polarised): 33 s on 16 vCPUs (AMD EPYC).", "Together these used 31 vCPU-minutes."]}}